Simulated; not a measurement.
{"formula": "Ba3AsP", "space_group": "P2_1/c", "property": "band gap", "method": {"name": "HSE06, without phonons or spin–orbit coupling, but for the values that name the coupling", "program": "dft", "known_error": "In our tests on 150 semiconductors to which it gave 1 to 4 eV, HSE06 missed the measured gap by 0.3 eV on average, and was up to about 1 eV too narrow in ionic ones."}, "values": {"band_gap_eV": 1.01, "gap_type": "direct", "valence_top_at": "Γ", "conduction_bottom_at": "Γ", "least_direct_gap_eV": 1.01, "band_gap_with_spin_orbit_eV": 0.98}, "structure": {"cell": {"a": 9.278, "b": 8.899, "c": 9.068, "beta": 97.44}, "sites": [["Ba", "4e", 0.0706, 0.015, 0.231], ["Ba", "4e", 0.2888, 0.108, 0.5882], ["Ba", "4e", 0.3821, 0.6852, 0.5112], ["As", "4e", 0.0551, 0.7231, 0.0117], ["P", "4e", 0.4216, 0.0841, 0.2653]], "relaxed_in": "r²SCAN+rVV10", "starting_structure": "a calculated one from the Alexandria database"}, "ground_state": {"method": "r²SCAN+rVV10", "program": "dft", "energy_above_hull_meV_per_atom": 45, "band_gap_eV": 0.7, "magnetic_order": "none"}, "notes_on_the_results": {"notes": ["The gap with spin–orbit coupling is HSE06's, less the 0.03 eV that the coupling takes from the gap in r²SCAN on this structure."]}, "run_times": {"this_property": ["HSE06 single point with band energies (20 atoms, 16 k-points, bands at 5 k-points): 28 s on 32 vCPUs (AMD EPYC).", "r²SCAN single point (20 atoms, 16 k-points): 15 s on 4 vCPUs (AMD EPYC).", "r²SCAN single point (20 atoms, 54 k-points): 14 s on 16 vCPUs (AMD EPYC).", "r²SCAN single point with band energies, 3 runs (20 atoms, 36 k-points): from 14 s (bands at 17 k-points) to 33 s (bands at 89 k-points) on 16 vCPUs (AMD EPYC), summing to 61 s.", "r²SCAN+SOC single point with band energies (20 atoms, 3×3×3 k-mesh, with a search for the band edges over many further k-points): 44 s on 16 vCPUs (AMD EPYC).", "Together these used 48 vCPU-minutes.", "Of these, the runs added for a study of the band edges with spin–orbit coupling (methods run: r²SCAN, r²SCAN+SOC) used 33 vCPU-minutes.", "A calculation may also rest on runs that weren't added for it."]}}